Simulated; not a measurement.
{"series": "Films of melt-quenched TiN between two crystals of Al3Sc(111)", "what_changes": "the film's thickness", "about": "These values are gathered from the members' own records, and the series may have further members that aren't given here. A pair of members is compared in the methods that have both. The methods disagree on it if two put it in opposite orders, each by more than any stated margin, and it's otherwise too close to tell if one is within that margin. Signs are counted likewise. A percentage is null where the mean size is within the margin. Agreement between methods doesn't show that they're right.", "quantities": [{"quantity": "the specific resistance at 300 K, in fΩ m²", "methods_and_checks": ["Landauer transmission at zero bias between perfect leads, by plane-wave DFT, with every method on one structure. The value is 1/G − (1/G₁ + 1/G₂)/2, where G₁ and G₂ are the ballistic conductances of the two leads alone. Each quenched film is another random sample. In our first ten, a film's three samples spanned a median 19% in resistance, and 5% (but up to 42%) in rigid work. So a difference of that size between members may be chance, however well the methods agree on it. This method missed its lab check. On sharp joins of 27 pairs of elemental metals, the main method differed from the resistances measured in cold, mostly sputtered multilayers by a factor of 1.8 on average, with 16 too high, and several off by over threefold. A magnet counted by a quarter of the sum of its two spins' resistances. Without the 4 pairs that mix most in those samples the mean factor was 1.6. Where two pairs' measurements differ by over 75%, it ordered them rightly 83% of the time. Through a layer of h-BN it was many orders of magnitude under the one measurement, whose transferred sheet may not have been in clean contact. We found no usable measurement for a conducting liner, a residue or a compound's join."], "members": [{"member": "about 5 Å of melt-quenched TiN", "note": "The film is disordered, apart from any layering: in its most ordered slice of 16 heavy atoms, the strongest Bragg peak off the normal has 0.74 of a lattice's amplitude, against 0.65 for random places. Of its 20 N atoms, the lower lead bonds to 5 and the upper to 8. So its formula is only what was put in, and its own metal has less N to itself than in bulk TiN. Other samples, in r²SCAN: 3.86 (0.25 J/m² higher) and 4.03 (0.31 J/m² higher, and with moments of up to 0.3 μB).", "r²SCAN": 4.72, "PBEsol": 4.45, "LAK": 4.87}, {"member": "about 10 Å of melt-quenched TiN", "note": "The film is disordered, apart from any layering: in its most ordered slice of 16 heavy atoms, the strongest Bragg peak off the normal has 0.76 of a lattice's amplitude, against 0.70 for random places. Of its 39 N atoms, the lower lead bonds to 10 and the upper to 5. So its formula is only what was put in, and its own metal has less N to itself than in bulk TiN. r²SCAN's resistance is with spin, and with moments of up to 0.3 μB at or near the film. Without spin the same structure has 5.36 fΩ m² (2% less). PBEsol and LDA lost those moments, which may be an artefact of r²SCAN, so the value without spin is the one to compare across methods. In PBEsol and LDA: some or all of the moments that the run started with faded. The largest moment between the leads is 0.3 μB in r²SCAN, 0.0 μB in PBEsol and 0.0 μB in LDA. Other samples, in r²SCAN: 5.35 (0.09 J/m² higher) and 5.48 (0.17 J/m² higher).", "r²SCAN": 5.45, "PBEsol": 5.16, "LDA": 5.17}], "agreement": {"margin": 0.02, "all methods": {"on_each_member's_sign": {"agree": 2, "disagree": 0}, "on_each_pair's_order": {"agree": 1, "disagree": 0}}, "PBEsol against r²SCAN": {"on_each_member's_sign": {"agree": 2, "disagree": 0}, "on_each_pair's_order": {"agree": 1, "disagree": 0}, "mean_difference": -0.28, "mean_absolute_difference_as_percent_of_the_mean_size": 5.5, "mean_absolute_difference_in_changes_between_members_as_percent_of_their_mean_size": 2.7}}}, {"quantity": "the least rigid work of separation that was found, in J/m²", "methods_and_checks": ["Plane-wave DFT, at 0 K, with the other methods as single points. Each quenched film is another random sample. In our first ten, a film's three samples spanned a median 19% in resistance, and 5% (but up to 42%) in rigid work. So a difference of that size between members may be chance, however well the methods agree on it. The stack is parted at the weakest rigid cut that was found, which may run through the film, along one of its faces or just inside a lead. The rigid work of separation leaves each half's atoms as they were. Works of adhesion missed our lab check, on 12 similar pairs, nearly all with Cu. Clean cells at 0 K differed from the measurements, most of which were made hot, by 99% of their size on average (10 too high)."], "members": [{"member": "about 5 Å of melt-quenched TiN", "note": "The film is disordered, apart from any layering: in its most ordered slice of 16 heavy atoms, the strongest Bragg peak off the normal has 0.74 of a lattice's amplitude, against 0.65 for random places. Of its 20 N atoms, the lower lead bonds to 5 and the upper to 8. So its formula is only what was put in, and its own metal has less N to itself than in bulk TiN. The cut leaves the film whole, and tears 9 Al + 3 Sc from the lower lead. Other samples, in r²SCAN: 2.47 and 2.31.", "r²SCAN": 2.55, "PBEsol": 2.65, "RPBE": 2.13}, {"member": "about 10 Å of melt-quenched TiN", "note": "The film is disordered, apart from any layering: in its most ordered slice of 16 heavy atoms, the strongest Bragg peak off the normal has 0.76 of a lattice's amplitude, against 0.70 for random places. Of its 39 N atoms, the lower lead bonds to 10 and the upper to 5. So its formula is only what was put in, and its own metal has less N to itself than in bulk TiN. The cut leaves the film whole, and tears 9 Al + 3 Sc from the upper lead. Other samples, in r²SCAN: 2.47 and 2.49.", "r²SCAN": 2.55, "PBEsol": 2.67, "RPBE": 2.13}], "agreement": {"margin": 0.05, "all methods": {"on_each_member's_sign": {"agree": 2, "disagree": 0}, "on_each_pair's_order": {"agree": 0, "disagree": 0, "too_close_to_tell": 1}}, "PBEsol against r²SCAN": {"on_each_member's_sign": {"agree": 2, "disagree": 0}, "on_each_pair's_order": {"agree": 0, "disagree": 0, "too_close_to_tell": 1}, "mean_difference": 0.11, "mean_absolute_difference_as_percent_of_the_mean_size": 4.3, "mean_absolute_difference_in_changes_between_members_as_percent_of_their_mean_size": null}, "RPBE against r²SCAN": {"on_each_member's_sign": {"agree": 2, "disagree": 0}, "on_each_pair's_order": {"agree": 0, "disagree": 0, "too_close_to_tell": 1}, "mean_difference": -0.42, "mean_absolute_difference_as_percent_of_the_mean_size": 16.5, "mean_absolute_difference_in_changes_between_members_as_percent_of_their_mean_size": null}}}]}